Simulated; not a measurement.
{"molecule": "ScH(iPr)2", "what": "How hydridodiisopropylscandium ionises, takes up an electron and breaks into ions, in the gas", "formula": "C6H15Sc", "ligands": {"iPr": "isopropyl"}, "about": "Each species is calculated as one molecule in vacuum, in its lowest form found. Molecules are chosen to fill series, and some have never been made.", "note": "ScH(iPr)2 has 4 further Sc–H contacts at a bonding distance (2.27, 2.30 Å).", "series": ["The ions of MH(iPr)2, in the gas", "The ions of ScHX2, in the gas", "Ions by the loss of H from MH(iPr)2, in the gas", "Ions by the loss of H from ScHX2, in the gas", "Ions by the loss of iPr from MH(iPr)2, in the gas", "Ions by the loss of X from ScHX2, in the gas"], "method": {"program": "PySCF 2.15.1, with density fitting. Our own code converges most of its orbitals, by direct minimisation, moves the atoms, and does some of its sums in a faster order.", "structures": "Relaxed in ωB97X-D3(BJ) and def2-TZVP (def2-SVP on C and H past 12 atoms), with core potentials beyond Kr, and with diffuse s and p functions for an anion. Differences of its forces gave the harmonic vibrations. Hirshfeld's charges and spins rest on spherical, spin-restricted Hartree–Fock atoms in their ground configurations, with fractional fillings.", "search": "A neutral's shapes, conformers and spins were searched with the learned potential OrbMol-v2, and then with DFT. Each ion was relaxed in its likely spins, first in def2-SVP, from the neutral's structure, from forms that the potential proposed and, with up to 8 atoms, from stretched and bent ones. It's the lowest form that any start reached, even if its bonds changed. Other isomers weren't searched for, and may lie lower. For ScH(iPr), a low form with other bonds that the search had passed over was then tried in ωB97M-V. Whatever its spin, such a further form is given only if, with the shared terms, it's over 0.05 eV below the first in ωB97M-V, and below it in another functional too.", "energies": "Differences of single points on those structures, with all electrons and scalar relativity (X2C), in x2c-TZVPPall with diffuse s, p and d functions (on H, x2c-TZVPall with a diffuse s). Each electronic state is the lowest found in ωB97X-D3(BJ), and the other methods start from it. Open shells are unrestricted, and so is a singlet where that was found to lower it. The main method is ωB97M-V, whose VV10 term is added after convergence, and B2GP-PLYP is a double hybrid. Each species has the spin that is lowest in ωB97M-V, unless all three other functionals put another lower. PBE0, and r²SCAN more so, tend to spread a hole or an extra electron too widely, which makes such ions too stable. An anion counts only if it holds its electron, in ωB97M-V and at its own structure, since the energy of one that doesn't depends on the basis.", "CCSD(T)": "On BHandHLYP's determinant of the same state, in x2c-QZVPPall with diffuse s to f functions (on H, x2c-TZVPPall with diffuse s and p). The empty orbitals are cut to the natural ones with fillings over about 10⁻⁴, and MP2 adds the rest. The valence is correlated, with the outer core of groups 1 to 12 and the filled d shell of groups 13 and 14. It isn't extrapolated to a complete basis.", "shared_terms": "Every method's value includes the same spin–orbit shift, from two-component X2C with Boettger's screening, in a split-valence basis, with 30% exact and 70% non-collinear Slater exchange, whose spin part is scaled where a transition metal's spin would otherwise change. In tests that scaling itself lowered a state by up to 0.14 eV (2% of an ionisation energy), and which states had it isn't recorded. The shift can also miss much of a degenerate level's lowering, which matters most in small radicals of heavy metals. Adiabatic values and thresholds are for 0 K, with the same unscaled zero-point energies. Vertical ones have none. An affinity is positive where the anion lies below the neutral.", "neutrals_whose_search_was_refined_in_PBE0-D3(BJ)_in_dft": ["ScH(iPr)2", "Sc(iPr)2", "iPr"]}, "checks_against_measurements": ["On 24 measured vertical ionisation energies of transition metals' compounds (d⁰ and d¹⁰ halides and oxides, metallocenes and two carbonyls), ωB97M-V is off by a mean of 0.22 eV (2.3%), which passes the limit of 5% that was set beforehand, as do its trends. It had no case like this one, so this counts as unchecked.", "On 23 measured adiabatic ionisation energies of transition metals' compounds (small oxides, carbonyls, Cp compounds and three monofluorides), ωB97M-V is off by a mean of 0.22 eV (2.9%), which passes the limit of 5% that was set beforehand, as do its trends. It had no case like this one, so this counts as unchecked.", "On 36 measured adiabatic electron affinities of transition metals' compounds (mostly oxides and carbonyls, with only two halides), ωB97M-V is off by a mean of 0.20 eV (9.8%), which passes the limit of 12% that was set beforehand, as do its trends. It had no case like this one, so this counts as unchecked.", "On 14 measured vertical detachment energies (two thirds of them of metal halides' closed-shell anions), ωB97M-V is off by a mean of 0.13 eV (2.7%), but that is too few to judge. It gave no value for 1 more. Its mean signed error is -2.0%, and its largest is 0.22 eV. Its differences between related molecules are 17% off, and 5 of the 5 that are clearly not zero have the right sign. The other methods' mean errors are PBE0-D3(BJ) 11.1% on 14, r²SCAN-D4 15.0% on 14, B2GP-PLYP-D3(BJ) 5.4% on 14, CCSD(T) 1.2% on 14.", "On 16 measured thresholds of dissociative ionisation (of halomethanes, three hydrides and three carbonyls), ωB97M-V is off by a mean of 0.25 eV (2.1%), which passes the limit of 3% that was set beforehand, as do its trends. It had no case like this one, so this counts as unchecked.", "Vertical affinities and the other thresholds have no check of their own."], "check_of_the_search": "120 of these molecules, of up to 25 atoms, were drawn at random and calculated again from other starts, with twice the search. Of 63 main-group ones, 59 kept their ionisation energies and adiabatic affinity within 0.05 eV (about 0.5% of an ionisation energy), and in 1 a value changed by over 0.2 eV or only one search found the ion. Of 57 with a transition metal, 54 kept their ionisation energies and adiabatic affinity within 0.05 eV (about 0.5% of an ionisation energy), and in none a value changed by over 0.2 eV or only one search found the ion.", "check_in_a_second_code": "Psi4 1.11 repeated ωB97M-V's single points for 56 small molecules drawn at random, from its own first guess and with no search for the electronic state. Of 99 adiabatic ionisation energies and affinities, 88 agree within 0.02 eV (about 0.2% of an ionisation energy, or 1% of an affinity), and 9 differ by over 0.1 eV. In 8 of those Psi4's total energies are the higher, as they would be if it stopped in a higher state. The median difference is 0.3 meV. ", "doubts": ["Some of these results are doubtful; see the notes after them."], "ionisation": {"vertical_ionisation_energy": {"eV": {"ωB97M-V": 7.7, "PBE0-D3(BJ)": 7.37, "r²SCAN-D4": 7.2, "B2GP-PLYP-D3(BJ)": 7.6, "CCSD(T)": 7.7}, "agreement": "They agree on its sign, and span 0.50 eV (6% of ωB97M-V's).", "of_which_eV": {"spin–orbit": 0.0}}, "adiabatic_ionisation_energy": {"eV": {"ωB97M-V": 7.01, "PBE0-D3(BJ)": 6.87, "r²SCAN-D4": 6.78, "B2GP-PLYP-D3(BJ)": 6.96, "CCSD(T)": 7.08}, "agreement": "They agree on its sign, and span 0.30 eV (4% of ωB97M-V's).", "of_which_eV": {"zero-point": -0.01, "spin–orbit": 0.0}}, "the_ion's_relaxation_from_the_neutral's_structure_in_ωB97M-V_eV": -0.68, "the_orbital_that_is_emptied_in_ωB97M-V": {"percent_on": {"C 2p": 68, "H 1s": 16, "Sc 3d": 9}, "rms_radius_Å": 2.2, "without_that_electron_it_is_a": "doublet"}}, "attachment": {"adiabatic_electron_affinity": {"the_ion_is": "rearranged", "eV": {"ωB97M-V": 0.37, "PBE0-D3(BJ)": 0.46, "r²SCAN-D4": 0.46, "B2GP-PLYP-D3(BJ)": 0.44, "CCSD(T)": 0.51}, "agreement": "They agree on its sign, and span 0.14 eV (38% of ωB97M-V's).", "of_which_eV": {"zero-point": 0.06, "spin–orbit": 0.0}}, "anion's_vertical_detachment_energy": {"the_ion_is": "rearranged", "eV": {"ωB97M-V": 0.73, "PBE0-D3(BJ)": 0.84, "r²SCAN-D4": 0.89, "B2GP-PLYP-D3(BJ)": 0.81, "CCSD(T)": 0.89}, "agreement": "They agree on its sign, and span 0.16 eV (22% of ωB97M-V's).", "of_which_eV": {"spin–orbit": 0.0}}, "the_extra_electron's_orbital_in_the_relaxed_anion_in_ωB97M-V": {"percent_on": {"Sc 3d": 42, "Sc 4s": 29, "beyond the free atoms' filled and partly filled shells": 23}, "rms_radius_Å": 2.2, "without_that_electron_it_is_a": "singlet"}, "notes": ["At the neutral's structure, ScH(iPr)2⁻ isn't bound in these calculations, so no vertical affinity is given.", "ScH(iPr)2⁻ has 4 stretched or broken Sc–H bonds (3.06, 3.16, 3.25, 3.32 Å).", "A spectrum is unlikely to show the adiabatic value, since that form is so unlike the neutral, and a barrier may lie between them."]}, "breaking": {"a_threshold_is": "The least energy that an electron has to bring, for two parts at rest in their lowest forms. An ion can appear later than that, since no barrier or rate of breaking is calculated, and attachment happens only at the molecule's resonances, which aren't calculated either. A negative threshold means that the step gives out energy. To break a bond into neutrals or an ion pair, an electron usually has to excite the molecule first, which can take several eV more than the energy given. Only the breaks that are listed were calculated, and another, such as one within a ligand or the loss of H2 or HX, may need less.", "breaks": [{"parts": [{"species": "Sc(iPr)2", "name": "diisopropylscandium", "spins": {"Sc(iPr)2": "doublet", "Sc(iPr)2⁺": "singlet", "Sc(iPr)2⁻": "singlet"}, "in_ωB97M-V_eV": {"adiabatic ionisation energy, to Sc(iPr)2⁺ (rearranged)": 4.72, "adiabatic electron affinity, to Sc(iPr)2⁻ (rearranged)": 0.76}, "notes": ["Sc(iPr)2 has 1 further Sc–C contact at a bonding distance (2.52 Å) and 1 further Sc–H contact at a bonding distance (2.24 Å).", "Sc(iPr)2⁺ has 1 new Sc–C contact at a bonding distance (2.52 Å) and 1 new Sc–H contact at a bonding distance (2.16 Å).", "In the search's def2-SVP, the lowest form with the neutral's bonds is a triplet 2.0 eV higher, which may not be a minimum.", "Sc(iPr)2⁻ has 1 stretched or broken Sc–H bond (3.36 Å)."]}, {"species": "H", "name": "hydrogen atom", "spins": {"H": "doublet", "H⁺": "singlet", "H⁻": "singlet"}, "in_ωB97M-V_eV": {"adiabatic ionisation energy": 13.45, "adiabatic electron affinity": 0.76}}], "thresholds": [{"bond dissociation energy at 0 K": "ScH(iPr)2 → Sc(iPr)2 + H", "eV": {"ωB97M-V": 3.33, "PBE0-D3(BJ)": 3.14, "r²SCAN-D4": 3.2, "B2GP-PLYP-D3(BJ)": 3.23, "CCSD(T)": 3.31}, "agreement": "They agree on its sign, and span 0.19 eV (6% of ωB97M-V's).", "of_which_eV": {"zero-point": -0.15, "spin–orbit": 0.0}}, {"dissociative ionisation": "e⁻ + ScH(iPr)2 → Sc(iPr)2⁺ (rearranged) + H + 2 e⁻", "eV": {"ωB97M-V": 8.06, "PBE0-D3(BJ)": 7.87, "r²SCAN-D4": 7.89, "B2GP-PLYP-D3(BJ)": 7.97, "CCSD(T)": 8.15}, "agreement": "They agree on its sign, and span 0.28 eV (3% of ωB97M-V's).", "of_which_eV": {"zero-point": -0.14, "spin–orbit": 0.0}, "dissociation_energy_of_ScH(iPr)2⁺_into_these_in_ωB97M-V_eV": 1.04}, {"dissociative ionisation": "e⁻ + ScH(iPr)2 → Sc(iPr)2 + H⁺ + 2 e⁻", "eV": {"ωB97M-V": 16.79, "PBE0-D3(BJ)": 16.78, "r²SCAN-D4": 16.8, "B2GP-PLYP-D3(BJ)": 16.81, "CCSD(T)": 16.91}, "agreement": "They agree on its sign, and span 0.13 eV (1% of ωB97M-V's).", "of_which_eV": {"zero-point": -0.15, "spin–orbit": 0.0}, "dissociation_energy_of_ScH(iPr)2⁺_into_these_in_ωB97M-V_eV": 9.77}, {"dissociative attachment": "e⁻ + ScH(iPr)2 → Sc(iPr)2⁻ (rearranged) + H", "eV": {"ωB97M-V": 2.57, "PBE0-D3(BJ)": 2.52, "r²SCAN-D4": 2.55, "B2GP-PLYP-D3(BJ)": 2.48, "CCSD(T)": 2.39}, "agreement": "They agree on its sign, and span 0.18 eV (7% of ωB97M-V's).", "of_which_eV": {"zero-point": -0.2, "spin–orbit": 0.0}, "dissociation_energy_of_ScH(iPr)2⁻_into_these_in_ωB97M-V_eV": 2.94}, {"dissociative attachment": "e⁻ + ScH(iPr)2 → Sc(iPr)2 + H⁻", "eV": {"ωB97M-V": 2.57, "PBE0-D3(BJ)": 2.56, "r²SCAN-D4": 2.52, "B2GP-PLYP-D3(BJ)": 2.72, "CCSD(T)": 2.59}, "agreement": "They agree on its sign, and span 0.20 eV (8% of ωB97M-V's).", "of_which_eV": {"zero-point": -0.15, "spin–orbit": 0.0}, "dissociation_energy_of_ScH(iPr)2⁻_into_these_in_ωB97M-V_eV": 2.94}, {"ion pair": "e⁻ + ScH(iPr)2 → Sc(iPr)2⁺ (rearranged) + H⁻ + e⁻", "eV": {"ωB97M-V": 7.29, "PBE0-D3(BJ)": 7.29, "r²SCAN-D4": 7.22, "B2GP-PLYP-D3(BJ)": 7.46, "CCSD(T)": 7.43}, "agreement": "They agree on its sign, and span 0.24 eV (3% of ωB97M-V's).", "of_which_eV": {"zero-point": -0.14, "spin–orbit": 0.0}}]}, {"parts": [{"species": "ScH(iPr)", "name": "hydrido(isopropyl)scandium", "spins": {"ScH(iPr)": "doublet", "ScH(iPr)⁺": "singlet", "ScH(iPr)⁻": "singlet"}, "in_ωB97M-V_eV": {"adiabatic ionisation energy": 5.6, "adiabatic electron affinity": 0.6}}, {"species": "iPr", "name": "isopropyl radical", "spins": {"iPr": "doublet", "iPr⁺": "singlet", "iPr⁻": "singlet"}, "in_ωB97M-V_eV": {"adiabatic ionisation energy": 7.24, "adiabatic electron affinity": -0.29}}], "thresholds": [{"bond dissociation energy at 0 K": "ScH(iPr)2 → ScH(iPr) + iPr", "eV": {"ωB97M-V": 2.66, "PBE0-D3(BJ)": 2.58, "r²SCAN-D4": 2.55, "B2GP-PLYP-D3(BJ)": 2.7, "CCSD(T)": 2.84}, "agreement": "They agree on its sign, and span 0.29 eV (11% of ωB97M-V's).", "of_which_eV": {"zero-point": -0.12, "spin–orbit": 0.0}}, {"dissociative ionisation": "e⁻ + ScH(iPr)2 → ScH(iPr)⁺ + iPr + 2 e⁻", "eV": {"ωB97M-V": 8.26, "PBE0-D3(BJ)": 8.21, "r²SCAN-D4": 8.14, "B2GP-PLYP-D3(BJ)": 8.32, "CCSD(T)": 8.5}, "agreement": "They agree on its sign, and span 0.36 eV (4% of ωB97M-V's).", "of_which_eV": {"zero-point": -0.1, "spin–orbit": 0.0}, "dissociation_energy_of_ScH(iPr)2⁺_into_these_in_ωB97M-V_eV": 1.25}, {"dissociative ionisation": "e⁻ + ScH(iPr)2 → ScH(iPr) + iPr⁺ + 2 e⁻", "eV": {"ωB97M-V": 9.9, "PBE0-D3(BJ)": 9.96, "r²SCAN-D4": 9.97, "B2GP-PLYP-D3(BJ)": 10.03, "CCSD(T)": 10.26}, "agreement": "They agree on its sign, and span 0.36 eV (4% of ωB97M-V's).", "of_which_eV": {"zero-point": -0.11, "spin–orbit": 0.0}, "dissociation_energy_of_ScH(iPr)2⁺_into_these_in_ωB97M-V_eV": 2.89}, {"dissociative attachment": "e⁻ + ScH(iPr)2 → ScH(iPr)⁻ + iPr", "eV": {"ωB97M-V": 2.06, "PBE0-D3(BJ)": 1.96, "r²SCAN-D4": 1.9, "B2GP-PLYP-D3(BJ)": 2.17, "CCSD(T)": 2.08}, "agreement": "They agree on its sign, and span 0.27 eV (13% of ωB97M-V's).", "of_which_eV": {"zero-point": -0.15, "spin–orbit": 0.0}, "dissociation_energy_of_ScH(iPr)2⁻_into_these_in_ωB97M-V_eV": 2.43}, {"dissociative attachment": "e⁻ + ScH(iPr)2 → ScH(iPr) + iPr⁻", "eV": {"ωB97M-V": 2.95, "PBE0-D3(BJ)": 2.99, "r²SCAN-D4": 2.97, "B2GP-PLYP-D3(BJ)": 3.05, "CCSD(T)": 3.07}, "agreement": "They agree on its sign, and span 0.12 eV (4% of ωB97M-V's).", "of_which_eV": {"zero-point": -0.17, "spin–orbit": 0.0}, "dissociation_energy_of_ScH(iPr)2⁻_into_these_in_ωB97M-V_eV": 3.32}, {"ion pair": "e⁻ + ScH(iPr)2 → ScH(iPr)⁺ + iPr⁻ + e⁻", "eV": {"ωB97M-V": 8.56, "PBE0-D3(BJ)": 8.62, "r²SCAN-D4": 8.56, "B2GP-PLYP-D3(BJ)": 8.67, "CCSD(T)": 8.73}, "agreement": "They agree on its sign, and span 0.17 eV (2% of ωB97M-V's).", "of_which_eV": {"zero-point": -0.15, "spin–orbit": 0.0}}]}], "notes": ["In ωB97M-V the lowest dissociative ionisation here is e⁻ + ScH(iPr)2 → Sc(iPr)2⁺ (rearranged) + H + 2 e⁻, at 8.06 eV. It's the lowest in the other methods too.", "Of the thresholds given, the lowest whose ion keeps its own bonds is e⁻ + ScH(iPr)2 → ScH(iPr)⁺ + iPr + 2 e⁻, at 8.26 eV.", "In ωB97M-V the lowest dissociative attachment here is e⁻ + ScH(iPr)2 → ScH(iPr)⁻ + iPr, at 2.06 eV. It's the lowest in the other methods too."]}, "structures": [{"species": "ScH(iPr)2", "spin": "singlet", "in_ωB97X-D3(BJ)": {"parts": [{"part": "Sc", "count": 1, "Hirshfeld_charge_e": 0.44}, {"part": "H", "count": 1, "distances_Å": {"Sc–H": 1.865}, "Hirshfeld_charge_e": -0.27}, {"part": "iPr", "count": 2, "distances_Å": {"Sc–C": 2.131}, "Hirshfeld_charge_e": -0.09}], "angles_degrees": {"C–Sc–C": [122], "C–Sc–H": [119]}, "zero_point_energy_eV": 5.132, "atoms_Å": "Sc 0.000 0.000 0.000; H -1.195 -0.286 1.403; C 1.700 -1.871 0.629; C 1.110 -1.653 -0.757; C -0.180 -2.424 -1.000; H 2.740 -1.513 0.688; H 1.674 -2.916 0.992; H 1.136 -1.328 1.443; H 1.841 -1.737 -1.569; H -0.178 -3.467 -0.631; H -0.445 -2.440 -2.069; H -1.067 -1.982 -0.461; C -1.269 2.070 -1.009; C 0.231 1.975 -0.765; C 0.656 2.445 0.618; H -1.744 2.999 -0.643; H -1.855 1.273 -0.467; H -1.512 1.958 -2.077; H 0.842 2.380 -1.579; H 0.402 1.708 1.436; H 0.156 3.364 0.976; H 1.745 2.601 0.677"}}, {"species": "ScH(iPr)2⁺", "spin": "doublet", "⟨S²⟩_in_ωB97M-V": 0.75, "starts_relaxed": {"by the learned potential": 26, "by DFT": 3}, "in_ωB97X-D3(BJ)": {"parts": [{"part": "Sc", "count": 1, "Hirshfeld_charge_e": 0.55, "Hirshfeld_spin": 0.13}, {"part": "H", "count": 1, "distances_Å": {"Sc–H": 1.794}, "Hirshfeld_charge_e": -0.21, "Hirshfeld_spin": 0.0}, {"part": "iPr", "count": 1, "distances_Å": {"Sc–C": 2.408}, "Hirshfeld_charge_e": 0.53, "Hirshfeld_spin": 0.87}, {"part": "iPr", "count": 1, "distances_Å": {"Sc–C": 2.061}, "Hirshfeld_charge_e": 0.14, "Hirshfeld_spin": 0.0}], "angles_degrees": {"C–Sc–C": [122], "C–Sc–H": [118, 120]}, "zero_point_energy_eV": 5.119, "atoms_Å": "Sc 0.000 0.000 0.000; H -1.128 -0.219 1.378; C 1.710 -1.934 0.628; C 1.196 -1.939 -0.780; C -0.204 -2.379 -1.091; H 2.620 -1.325 0.748; H 1.982 -2.964 0.932; H 0.950 -1.645 1.392; H 1.921 -1.903 -1.600; H -0.248 -3.484 -1.150; H -0.562 -2.011 -2.068; H -0.944 -2.141 -0.291; C -1.234 1.897 -1.096; C 0.259 1.865 -0.838; C 0.687 2.357 0.530; H -1.755 2.788 -0.708; H -1.800 1.069 -0.557; H -1.472 1.783 -2.163; H 0.893 2.178 -1.674; H 0.470 1.612 1.363; H 0.144 3.242 0.900; H 1.767 2.559 0.579"}}, {"species": "ScH(iPr)2⁻", "spin": "doublet", "⟨S²⟩_in_ωB97M-V": 0.75, "starts_relaxed": {"by the learned potential": 26, "by DFT": 3}, "in_ωB97X-D3(BJ)": {"parts": [{"part": "Sc", "count": 1, "Hirshfeld_charge_e": 0.08, "Hirshfeld_spin": 0.9}, {"part": "H", "count": 1, "distances_Å": {"Sc–H": 1.919}, "Hirshfeld_charge_e": -0.28, "Hirshfeld_spin": 0.01}, {"part": "iPr", "count": 2, "distances_Å": {"Sc–C": 2.242}, "Hirshfeld_charge_e": -0.39, "Hirshfeld_spin": 0.04}], "angles_degrees": {"C–Sc–C": [108], "C–Sc–H": [110, 111]}, "zero_point_energy_eV": 5.068, "atoms_Å": "Sc 0.000 0.000 0.000; H 1.427 -0.278 1.253; C -2.074 0.462 2.275; C -1.646 1.163 0.982; C -1.044 2.540 1.282; H -1.200 0.230 2.916; H -2.583 -0.498 2.074; H -2.763 1.073 2.901; H -2.531 1.291 0.326; H -0.833 3.110 0.360; H -0.083 2.454 1.829; H -1.700 3.180 1.916; C 1.792 2.164 -1.426; C 0.695 1.160 -1.791; C -0.441 1.832 -2.568; H 1.408 2.955 -0.753; H 2.221 2.689 -2.309; H 2.633 1.684 -0.894; H 1.144 0.378 -2.443; H -0.957 2.592 -1.952; H -0.097 2.355 -3.488; H -1.213 1.105 -2.881"}}], "notes_on_the_results": {"doubts": ["ωB97M-V is 0.35 eV from CCSD(T) for e⁻ + ScH(iPr)2 → ScH(iPr) + iPr⁺ + 2 e⁻, so the main value is unsure.", "In the reference determinant of CCSD(T), Sc(iPr)2⁻ is a mixture of spins (⟨S²⟩ is 0.43, against 0.00 for a pure singlet), which makes CCSD(T) less sure.", "In ωB97M-V, ScH(iPr)⁻ is a mixture of spins (⟨S²⟩ is 0.22, against 0.00 for a pure singlet), and no energy is corrected for that."]}, "run_times": ["ωB97X-D3(BJ) relaxations of a neutral species, with its vibrations, and its single points in four functionals and with spin–orbit coupling, and its ions at that structure, its Hartree–Fock orbitals and its dipole in small fields, in PySCF, 2 runs (21 to 22 atoms): 670 to 1,438 s each on 8 vCPUs (AMD EPYC).", "CCSD(T) in a quadruple-zeta basis, in PySCF, 11 runs (21 to 22 atoms): 905 to 13,578 s each on 32 vCPUs (AMD EPYC, Intel Xeon).", "search over the ions' shapes, conformers and spins, with the learned potential OrbMol-v2, 4 runs (10 to 22 atoms): 49 to 147 s each on 4 vCPUs (AMD EPYC).", "ωB97X-D3(BJ) relaxations of a cation, with its vibrations, and its single points in four functionals and with spin–orbit coupling, in PySCF, 2 runs (21 to 22 atoms): 716 to 1,057 s each on 8 vCPUs (AMD EPYC).", "ωB97X-D3(BJ) relaxations of an anion, with its vibrations, and its single points in four functionals and with spin–orbit coupling, in PySCF, 2 runs (21 to 22 atoms): 1,508 to 2,483 s each on 8 vCPUs (AMD EPYC).", "ωB97X-D3(BJ) relaxations of a neutral species, with its vibrations, and its single points in four functionals and with spin–orbit coupling, and its ions at that structure, its Hartree–Fock orbitals and its dipole in small fields, in PySCF, 4 runs (1 to 12 atoms): 6 to 1,693 s each on 4 vCPUs (AMD EPYC).", "CCSD(T) in a quadruple-zeta basis, in PySCF, 6 runs (1 to 10 atoms): 4 to 134 s each on 4 vCPUs (AMD EPYC).", "ωB97X-D3(BJ) relaxations of a cation, with its vibrations, and its single points in four functionals and with spin–orbit coupling, in PySCF, 3 runs (1 to 12 atoms): 4 to 546 s each on 4 vCPUs (AMD EPYC).", "ωB97X-D3(BJ) relaxations of an anion, with its vibrations, and its single points in four functionals and with spin–orbit coupling, in PySCF, 3 runs (1 to 12 atoms): 4 to 2,690 s each on 4 vCPUs (AMD EPYC).", "search over shapes, conformers and spins, with the learned potential OrbMol-v2 (12 atoms): 33 s on 4 vCPUs (AMD EPYC).", "CCSD(T) in a quadruple-zeta basis, in PySCF, 6 runs (12 atoms): 135 to 1,122 s each on 8 vCPUs (AMD EPYC)."]}